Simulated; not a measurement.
{"molecule": "MoF5", "what": "The cross section and rate for the ionisation of molybdenum pentafluoride by electrons, with its polarisability, in the gas", "formula": "F5Mo", "about": "Each species is calculated as one molecule in vacuum, in its lowest form found. Molecules are chosen to fill series, and some have never been made.", "series": ["The ions of MF5, in the gas", "The ions of MoF4X, in the gas", "The ions of MoX5, in the gas", "The ions of MoH₅₋ₙFₙ, in the gas", "The ions of MoMe₅₋ₙFₙ, in the gas", "The ions of MoFₙ, in the gas", "The ions of MoF₅₋ₙClₙ, in the gas"], "method": {"structure": "The lowest form found of the neutral, a doublet, from starts that the learned potential OrbMol-v2 proposed. It was relaxed in ωB97X-D3(BJ), in PySCF.", "cross_section": "The binary-encounter-Bethe (BEB) model of Kim and Rudd (Phys. Rev. A 50, 3954), a formula with no fitted constant, on the binding and kinetic energies of Hartree–Fock orbitals from PySCF 2.15.1. Those are in def2-TZVP. The level with the largest share (98%) of the orbital that ωB97X-D3(BJ)'s ion lacks is moved to ωB97M-V's vertical ionisation energy, as is any that lies above that, and the others keep Hartree–Fock's energies, which are often too deep. The rates depend strongly on those levels, so they're rougher than the peak. It's the total over all the ions that a collision gives, but leaves out excitation followed by autoionisation. Orbitals of like energies are listed together. Atoms beyond Ne have that basis uncontracted, and SBKJC core potentials, after Huo and Kim (Chem. Phys. Lett. 319, 576). Ionisation from those cores is left out.", "on_G₀W₀'s_levels": "The same sum, on ωB97X-D3(BJ)'s orbitals in that basis, with their binding energies from PySCF's G₀W₀ (density-fitted, by analytic continuation), and with no level moved. Each estimates a band of the photoelectron spectrum, without spin–orbit coupling, though beyond about 20 eV a real band often breaks up into satellites. Levels that DFT puts deeper than 40 eV only keep DFT's energies, and are marked so. A level's make-up is Löwdin's, in the free atoms' orbitals. Each spin has levels of its own, which only roughly stand for the ion's multiplets.", "dipole_and_polarisability": "ωB97M-V without its VV10 term, in PySCF, with all electrons in x2c-TZVPPall and diffuse functions. The polarisability is the electronic part alone, from the dipole in small static fields."}, "checks_against_measurements": ["On 1 measured peak cross section of a transition metal's compound, BEB on Hartree–Fock's levels is off by 0.30 Å² (2.0%), but that is too few to judge. BEB on G₀W₀'s levels is off by 9.7%.", "The rates, and the cross sections away from the peak, aren't checked.", "On 23 measured first photoelectron bands of transition metals' compounds (mostly closed shells), G₀W₀ is off by a mean of 0.25 eV (2.6%) and at most 0.7 eV, which passes the limit of 5% that was set beforehand. Their deeper levels aren't checked.", "On 16 measured polarisabilities (of hydrides, halides, three metallocenes and OsO4), ωB97M-V is off by a mean of 0.31 Å³ (3.6%), which passes the limit of 6% that was set beforehand, as do its trends. It had no case like this one, so this counts as unchecked."], "doubts": ["Some of these results are doubtful; see the notes after them."], "vertical_ionisation_energy_eV": {"ωB97M-V": 10.62, "PBE0-D3(BJ)": 10.45, "r²SCAN-D4": 9.87, "B2GP-PLYP-D3(BJ)": 10.19, "CCSD(T)": 10.38}, "Hartree–Fock_orbitals_[binding_eV,kinetic_eV,electrons]": [[14.3, 85.3, 1, "moved to the ionisation energy"], [17.6, 85.9, 8], [18.4, 87.6, 2], [19.1, 83.9, 4], [19.7, 83.6, 5], [20.1, 77.4, 2], [21.0, 75.9, 4], [21.6, 78.1, 4], [22.0, 67.4, 1], [42.2, 108.6, 2], [43.6, 106.4, 6], [45.0, 106.1, 2], [56.7, 51.5, 2], [58.9, 51.4, 3], [59.7, 51.3, 1], [89.7, 33.4, 2], [716.8, 1013.4, 10]], "BEB_cross_section_Å²": {"12 eV": 0.0402, "15 eV": 0.13, "20 eV": 0.495, "30 eV": 2.79, "50 eV": 5.58, "70 eV": 6.94, "100 eV": 7.73, "200 eV": 7.43, "500 eV": 5.08, "1000 eV": 3.28}, "its_peak": {"eV": 127, "Å²": 7.88}, "BEB_rate_coefficient_for_Maxwellian_electrons_m³_per_s": {"kT = 2 eV": {"value": 2.4e-17, "with_the_methods'_highest_and_lowest_ionisation_energies": [2.4e-17, 3.6e-17]}, "kT = 3 eV": {"value": 2.7e-16, "with_the_methods'_highest_and_lowest_ionisation_energies": [2.7e-16, 3.4e-16]}, "kT = 5 eV": {"value": 3e-15, "with_the_methods'_highest_and_lowest_ionisation_energies": [3e-15, 3.3e-15]}, "kT = 10 eV": {"value": 2.7e-14, "with_the_methods'_highest_and_lowest_ionisation_energies": [2.7e-14, 2.8e-14]}}, "on_G₀W₀'s_levels": {"G₀W₀_levels_[binding_eV,kinetic_eV,electrons,make-up]": [[10.5, 83.7, 1, "58% Mo 4d, 38% F 2p"], [15.0, 88.2, 5, "98% F 2p"], [15.2, 89.2, 4, "98% F 2p"], [15.5, 86.4, 1, "99% F 2p"], [16.5, 85.4, 5, "98% F 2p"], [16.8, 86.4, 3, "98% F 2p"], [17.2, 82.5, 2, "92% F 2p"], [17.5, 71.2, 1, "78% F 2p, 21% Mo 4d"], [18.2, 68.8, 2, "70% F 2p, 30% Mo 4d"], [18.2, 76.1, 3, "75% F 2p, 21% Mo 4d"], [18.8, 78.4, 4, "74% F 2p, 21% Mo 4d"], [35.9, 110.5, 2, "97% F 2s"], [36.9, 106.3, 3, "87% F 2s"], [37.4, 109.3, 3, "91% F 2s"], [38.3, 107.4, 2, "88% F 2s"], [50.2, 50.7, 2, "95% Mo 4p", "DFT's"], [51.5, 50.7, 4, "94% Mo 4p", "DFT's"], [78.1, 33.4, 2, "98% Mo 4s", "DFT's"], [674.9, 1012.9, 10, "100% F 1s", "DFT's"]], "BEB_cross_section_Å²": {"12 eV": 0.0444, "15 eV": 0.139, "20 eV": 1.4, "30 eV": 4.4, "50 eV": 7.64, "70 eV": 9.12, "100 eV": 9.87, "200 eV": 9.18, "500 eV": 6.13, "1000 eV": 3.92}, "its_peak": {"eV": 116, "Å²": 9.94}, "BEB_rate_coefficient_for_Maxwellian_electrons_m³_per_s": {"kT = 2 eV": 4e-17, "kT = 3 eV": 5.2e-16, "kT = 5 eV": 5.4e-15, "kT = 10 eV": 4.2e-14}, "agreement": "Its first level, at 10.53 eV, is 1% below ωB97M-V's vertical ionisation energy without its spin–orbit shift. Its peak is 26% above that on Hartree–Fock's levels, and its rate at kT = 3 eV is 92% above theirs."}, "in_ωB97M-V": {"dipole_moment_D": 0.71, "mean_polarisability_Å³": 6.38}, "atoms_in_ωB97X-D3(BJ)_Å": "Mo 0.000 0.000 0.000; F -1.336 -0.712 -0.993; F 1.250 -0.881 -1.069; F 0.788 1.570 -0.343; F -1.267 0.845 1.077; F 0.437 -1.083 1.383", "notes_on_the_results": {"doubts": ["CCSD(T) is unsure, since its triples move it by 0.86 eV for the vertical ionisation energy."]}, "run_times": ["ωB97X-D3(BJ) relaxations of a neutral species, with its vibrations, and its single points in four functionals and with spin–orbit coupling, and its ions at that structure, its Hartree–Fock orbitals and its dipole in small fields, in PySCF (6 atoms): 925 s on 4 vCPUs (AMD EPYC).", "ωB97X-D3(BJ) single points of a neutral and its cation, with the neutral's Hartree–Fock orbitals and G0W0 levels, in PySCF (6 atoms): 90 s on 4 vCPUs (Intel Xeon)."]}